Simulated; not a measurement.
{"formula": "Y2Pt6B", "space_group": "P-3m1", "property": "plasma frequency and Fermi velocity", "method": {"name": "r²SCAN", "program": "The DFT code and BoltzTraP2 26.3.1", "known_error": "In our tests on 28 metals, its plasma frequencies missed the measured ones by 13% in the median and were mostly too high, most of all in the magnets Fe and FeSn, at 1.7 and 2.6 times the measured."}, "notes": ["BoltzTraP2 interpolated the bands from 162 irreducible k-points. The sums over the Fermi surface are at 300 K, without spin–orbit coupling. The plasma frequency is Drude's, unscreened. All electrons are taken to have one mean free path λ, which isn't calculated. Correlations that make electrons heavier are left out."], "structure": {"cell": {"a": 5.753, "c": 5.165}, "sites": [["Y", "2d", "1/3", "2/3", 0.2206], ["Pt", "6i", 0.1672, 0.8328, 0.733], ["B", "1a", 0, 0, 0]], "relaxed_in": "r²SCAN", "starting_structure": "a calculated one from the Alexandria database"}, "values": {"plasma_frequency_eV": 3.47, "rms_fermi_velocity_1e5_m_per_s": 6.82, "resistivity_times_mean_free_path_1e-16_ohm_m2": 29.4, "lowest_plasma_frequency_eV": 2.53, "highest_plasma_frequency_eV": 4.83, "resistivity_times_mean_free_path_along_best_axis_1e-16_ohm_m2": 15.6, "resistivity_times_mean_free_path_along_worst_axis_1e-16_ohm_m2": 52.7}, "ground_state": {"method": "r²SCAN", "program": "dft", "energy_above_hull_meV_per_atom": 53, "magnetic_order": "none"}, "notes_on_the_results": {"notes": ["The plasma frequency is 2.53 eV in the ab plane and 4.83 along c, with a root mean square of 3.47. On their own k-mesh, these sums have 0.16 states per eV and atom at the Fermi level.", "The resistivity times λ is 52.7 × 10⁻¹⁶ Ω m² in the ab plane and 15.6 along c, with a harmonic mean of 29.4.", "The remaining notes are on the crystal's structure and ground state.", "The crystal lies 53 meV per atom above another structure of this formula, one from Alexandria in space group R-3m."]}, "run_times": {"this_property": ["r²SCAN single point with band energies (9 atoms, 384 k-points, bands at 70 k-points): 23 s on 4 vCPUs (Intel Xeon).", "r²SCAN single point with band energies, 2 runs (9 atoms, 384 k-points): 9 s (bands at 162 k-points) and 19 s (bands at 320 k-points) on 16 vCPUs (Intel Xeon).", "BoltzTraP2, band interpolation and Boltzmann transport, 2 runs (9 atoms, 5 bands): 5 s (70 irreducible k-points) and 5 s (162 irreducible k-points) on 4 vCPUs (Intel Xeon).", "Together these used 9.7 vCPU-minutes."]}}